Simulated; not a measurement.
{"formula": "Co6Al5Si", "space_group": "Cmmm", "property": "Bader charges", "method": {"name": "r²SCAN, with Bader's analysis of the density", "program": "our DFT code", "known_error": "In our tests on over 100 crystals, our DFT code's and VASP's mean charges of an element differed by 0.01 e in the median, and by about 0.3 e at most, in perchlorates, where our DFT code's match a calculation with all the electrons."}, "notes": ["Sites are numbered by element in the order of the structure's list, and are given only where an element's atoms differ by 0.05 e or more.", "A Bader charge is not an oxidation state: in a salt it's usually smaller, and in an alloy it also counts how the atoms share the space.", "Our own script averages the atoms' charges, and gives any maximum of the density on a bond between two like atoms of a non-metal or metalloid to those atoms.", "Electrons between the atoms, as in an electride, count as an atom's unless the density has a maximum there.", "The remaining notes are on the crystal's structure and ground state.", "r²SCAN can give a metal moments that are too large, or that the real one lacks, and can choose the wrong order."], "values": {"mean_charges_e": {"Co": -1.74, "Al": 2.06, "Si": 0.11}, "charges_of_unlike_sites_e": {"Co1": -1.48, "Co2": -1.86, "Al1": 2.08, "Al2": 2.02, "Al3": 2.09}, "mean_basin_volumes_Å3": {"Co": 16.4, "Al": 4.8, "Si": 11.8}}, "structure": {"cell": {"a": 4.016, "b": 12.056, "c": 5.549}, "sites": [["Co", "4k", 0, 0, 0.2591], ["Co", "8n", 0, 0.3372, 0.2541], ["Al", "2b", 0.5, 0, 0], ["Al", "4i", 0, 0.1672, 0], ["Al", "4j", 0, 0.169, 0.5], ["Si", "2c", 0.5, 0, 0.5]], "relaxed_in": "r²SCAN", "starting_structure": "a calculated one from the Alexandria database"}, "ground_state": {"method": "r²SCAN", "program": "our DFT code", "energy_above_hull_meV_per_atom": 0, "magnetic_order": "antiferromagnetic"}, "run_times": {"this_property": ["Our DFT code, r²SCAN single point with Bader charges (12 atoms, 648 k-points, spin-polarised): 71 s on 16 vCPUs (AMD EPYC)."]}}